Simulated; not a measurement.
{"material": "Al₃Sc(111) on HfSi₂(101) (C49 structure)", "family": "metal films on silicides and a germanide", "design": {"metal": "Al3Sc(111)", "substrate": "HfSi2(101)"}, "interface": "Al₃Sc(111) on HfSi₂(101) (C49 structure)", "metal_structure": "L1₂", "model": "A clean film on a clean face, at 0 K. It is strained to a common cell with at least six of its atoms to a layer, and never to a smaller one or a multiple of that, even where the two lattices match, so it usually meets the face at many different sites. The work of adhesion is the work to part them, or twice the metal's surface energy if that is less. The contact angle follows from it by the Young–Dupré equation.", "method": "r²SCAN+rVV10 with PAW at 450 eV, in the DFT code. The learned potential PET-MAD searched for the face's reconstruction and the film's placing, and DFT relaxed the lowest that it found, with the ceramic's lower half held and the film's outer layers rigid. There is no dipole correction. Each material's crystal and surface energy, and an insulator's band edges, were calculated once beforehand, and aren't among this design's timed runs.", "check_against_measurements": {"summary": "No measurement of wetting was found for these crystals, so the values are unchecked. On insulating oxides and halides, the same method's changes were 0.73 J/m² off, against 0.84 for predicting none.", "properties": {}}, "warnings": ["The film is perfectly ordered, and none of its elements is let gather at a face. Its contact angle is only formal."], "work_of_adhesion_J_per_m2": 2.3, "work_to_part_J_per_m2": 2.3, "work_to_part_before_sides_relax_J_per_m2": 2.61, "work_to_part_by_PET_MAD_J_per_m2": 2.0, "given_back_as_sides_relax_J_per_m2": {"film": 0.22, "ceramic": 0.09}, "contact_angle_degrees": 58, "metal_surface_energy_J_per_m2": 1.5, "ceramic_surface_energy_mean_of_both_faces_J_per_m2": 1.95, "first_layer_above_highest_ceramic_atom_angstrom": 1.91, "first_layer_to_nearest_ceramic_atom": {"Al–Hf": {"least_angstrom": 2.76, "mean_angstrom": 3.19, "film_atoms": 15, "film_atoms_near_the_least": 9, "near_means_within_angstrom": 0.35}, "Al–Si": {"least_angstrom": 2.5, "mean_angstrom": 2.74, "film_atoms": 15, "film_atoms_near_the_least": 10, "near_means_within_angstrom": 0.35}, "Sc–Hf": {"least_angstrom": 2.94, "mean_angstrom": 3.3, "film_atoms": 5, "film_atoms_near_the_least": 3, "near_means_within_angstrom": 0.35}, "Sc–Si": {"least_angstrom": 2.65, "mean_angstrom": 2.78, "film_atoms": 5, "film_atoms_near_the_least": 5, "near_means_within_angstrom": 0.35}}, "in_the_top_angstrom_of_a_cell_of_the_bare_face": "4 Si and 2 Hf", "area_angstrom2": 149.7, "film_principal_strains": [0.0314, 0.0072], "angle_as_laid_between_film_shortest_in_plane_bond_and_face_shortest_repeat_degrees": 29.4, "k_mesh": [3, 2, 1], "crystals": ["HfSi₂ is indexed in Cmcm, with a = 3.652 Å, b = 14.527 Å, c = 3.636 Å, as DFT relaxed it. It started from the Crystallography Open Database's entry 1538646, which PET-MAD relaxed first.", "Al₃Sc is indexed in Pm-3m, with a = 4.079 Å, as DFT relaxed it. It started from the Materials Project's entry mp-2121, which PET-MAD relaxed first."], "structure_relaxed_by_PET_MAD": {"cell_angstrom": [[-10.306, 0.0, 0.0], [-5.153, -14.527, 0.0], [0.0, 0.0, 28.041]], "elements": ["Hf", "Hf", "Hf", "Hf", "Si", "Si", "Si", "Si", "Si", "Si", "Si", "Si", "Hf", "Hf", "Si", "Si", "Si", "Si", "Hf", "Hf", "Si", "Si", "Si", "Si", "Hf", "Hf", "Hf", "Hf", "Si", "Si", "Si", "Si", "Si", "Si", "Si", "Si", "Hf", "Hf", "Hf", "Hf", "Si", "Si", "Si", "Si", "Si", "Si", "Si", "Si", "Hf", "Hf", "Hf", "Hf", "Si", "Si", "Si", "Si", "Si", "Si", "Si", "Si", "Hf", "Hf", "Hf", "Hf", "Si", "Si", "Si", "Si", "Si", "Si", "Si", "Si", "Hf", "Hf", "Si", "Si", "Si", "Si", "Hf", "Hf", "Si", "Si", "Si", "Si", "Al", "Al", "Al", "Al", "Al", "Al", "Al", "Al", "Al", "Al", "Al", "Al", "Al", "Al", "Al", "Sc", "Sc", "Sc", "Sc", "Sc", "Al", "Al", "Al", "Al", "Al", "Al", "Al", "Al", "Al", "Al", "Al", "Al", "Al", "Al", "Al", "Sc", "Sc", "Sc", "Sc", "Sc", "Al", "Al", "Al", "Al", "Al", "Al", "Al", "Al", "Al", "Al", "Al", "Al", "Al", "Al", "Al", "Sc", "Sc", "Sc", "Sc", "Sc", "Al", "Al", "Al", "Al", "Al", "Al", "Al", "Al", "Al", "Al", "Al", "Al", "Al", "Al", "Al", "Sc", "Sc", "Sc", "Sc", "Sc"], "positions_angstrom": [[-9.651, -5.792, 5.807], [-4.498, -5.792, 5.807], [-7.074, -1.471, 5.807], [-1.922, -1.471, 5.807], [-9.644, -0.681, 5.5], [-4.491, -0.681, 5.5], [-7.067, -6.581, 5.5], [-12.22, -6.581, 5.5], [-9.581, -10.792, 5.818], [-4.428, -10.792, 5.818], [-7.005, -10.997, 5.82], [-12.158, -10.997, 5.82], [-8.407, -13.024, 6.955], [-13.56, -13.024, 6.955], [-8.412, -8.145, 6.636], [-3.259, -8.145, 6.636], [-8.357, -3.638, 6.901], [-3.204, -3.638, 6.901], [-5.831, -8.766, 6.955], [-10.984, -8.766, 6.955], [-5.835, -13.646, 6.636], [-10.988, -13.646, 6.636], [-5.781, -3.625, 6.9], [-10.934, -3.625, 6.9], [-7.046, -5.776, 8.207], [-12.198, -5.776, 8.207], [-9.622, -1.487, 8.206], [-4.469, -1.487, 8.206], [-7.019, -0.695, 8.241], [-1.866, -0.695, 8.241], [-9.595, -6.57, 8.241], [-4.442, -6.57, 8.241], [-7.079, -10.893, 8.236], [-12.232, -10.893, 8.236], [-9.656, -10.898, 8.235], [-4.503, -10.898, 8.235], [-5.772, -12.995, 9.508], [-10.925, -12.995, 9.508], [-8.348, -8.795, 9.508], [-3.195, -8.795, 9.508], [-5.772, -8.04, 9.508], [-10.925, -8.04, 9.508], [-8.348, -13.75, 9.508], [-13.501, -13.75, 9.508], [-5.772, -3.636, 9.508], [-10.925, -3.636, 9.508], [-8.348, -3.628, 9.508], [-3.195, -3.628, 9.508], [-9.66, -5.755, 10.806], [-4.51, -5.759, 10.828], [-7.073, -1.492, 10.807], [-1.929, -1.505, 10.814], [-9.664, -0.774, 10.772], [-4.528, -0.694, 10.727], [-7.102, -6.547, 10.759], [-12.25, -6.521, 10.722], [-9.642, -10.886, 10.827], [-4.489, -10.906, 10.82], [-7.047, -10.893, 10.796], [-12.207, -10.885, 10.827], [-8.295, -13.022, 12.07], [-13.482, -13.048, 12.057], [-5.747, -8.782, 12.143], [-10.915, -8.77, 12.17], [-8.342, -8.022, 12.274], [-3.186, -8.01, 12.147], [-5.737, -13.757, 12.191], [-10.881, -13.64, 12.244], [-8.358, -3.607, 12.081], [-3.202, -3.617, 12.094], [-5.775, -3.616, 12.056], [-10.923, -3.624, 12.164], [-7.099, -5.718, 13.203], [-12.249, -5.768, 13.146], [-7.029, -0.733, 13.479], [-1.921, -0.757, 13.462], [-7.05, -10.954, 13.311], [-12.276, -10.974, 13.321], [-9.599, -1.499, 13.28], [-4.47, -1.461, 13.132], [-9.718, -6.346, 13.463], [-4.542, -6.491, 13.503], [-9.561, -10.917, 13.335], [-4.524, -11.025, 13.311], [-13.508, -20.536, 15.644], [-18.688, -17.681, 15.166], [-13.556, -14.506, 15.477], [-23.891, -26.282, 15.46], [-18.828, -23.452, 14.71], [-13.367, -17.777, 15.192], [-18.822, -14.619, 15.445], [-18.65, -26.318, 15.471], [-13.565, -23.366, 15.237], [-18.655, -20.471, 15.626], [-21.235, -18.999, 15.443], [-16.337, -16.131, 15.6], [-11.059, -13.239, 15.29], [-21.388, -24.721, 15.479], [-16.258, -21.968, 15.376], [-16.006, -19.0, 15.466], [-10.984, -16.122, 15.728], [-16.125, -13.1, 14.97], [-16.135, -24.828, 15.552], [-21.284, -21.91, 15.652], [-16.986, -20.44, 17.856], [-11.899, -17.63, 17.836], [-17.016, -14.615, 17.747], [-17.06, -26.27, 17.838], [-22.193, -23.397, 17.86], [-17.035, -17.558, 17.796], [-11.927, -14.603, 17.833], [-22.147, -26.309, 17.759], [-17.046, -23.336, 17.819], [-11.858, -20.475, 17.908], [-14.402, -19.032, 17.816], [-19.527, -16.105, 17.879], [-14.501, -13.186, 17.775], [-14.404, -24.85, 17.821], [-19.544, -21.9, 17.865], [-19.611, -18.996, 17.847], [-14.419, -16.141, 17.787], [-9.348, -13.201, 17.807], [-19.588, -24.767, 17.765], [-14.473, -21.98, 17.811], [-15.309, -17.563, 20.186], [-10.156, -14.657, 20.186], [-20.462, -26.279, 20.186], [-15.309, -23.373, 20.186], [-20.462, -20.468, 20.186], [-15.309, -20.468, 20.186], [-20.462, -17.563, 20.186], [-15.309, -14.657, 20.186], [-15.309, -26.279, 20.186], [-20.462, -23.373, 20.186], [-17.886, -19.015, 20.186], [-12.733, -16.11, 20.186], [-17.886, -13.204, 20.186], [-17.886, -24.826, 20.186], [-12.733, -21.921, 20.186], [-12.733, -19.015, 20.186], [-17.886, -16.11, 20.186], [-12.733, -13.205, 20.186], [-23.038, -24.826, 20.186], [-17.886, -21.921, 20.186], [-13.592, -20.468, 22.541], [-18.744, -17.563, 22.541], [-13.592, -14.657, 22.541], [-23.897, -26.279, 22.541], [-18.744, -23.373, 22.541], [-13.592, -17.563, 22.541], [-18.744, -14.657, 22.541], [-18.744, -26.279, 22.541], [-13.592, -23.373, 22.541], [-18.744, -20.468, 22.541], [-21.321, -19.015, 22.541], [-16.168, -16.11, 22.541], [-11.015, -13.205, 22.541], [-21.321, -24.826, 22.541], [-16.168, -21.921, 22.541], [-16.168, -19.015, 22.541], [-11.015, -16.11, 22.541], [-16.168, -13.205, 22.541], [-16.168, -24.826, 22.541], [-21.321, -21.921, 22.541]]}, "structure_relaxed_by_DFT": {"cell_angstrom": [[-10.306, 0.0, 0.0], [-5.153, -14.527, 0.0], [0.0, 0.0, 28.041]], "elements": ["Hf", "Hf", "Hf", "Hf", "Si", "Si", "Si", "Si", "Si", "Si", "Si", "Si", "Hf", "Hf", "Si", "Si", "Si", "Si", "Hf", "Hf", "Si", "Si", "Si", "Si", "Hf", "Hf", "Hf", "Hf", "Si", "Si", "Si", "Si", "Si", "Si", "Si", "Si", "Hf", "Hf", "Hf", "Hf", "Si", "Si", "Si", "Si", "Si", "Si", "Si", "Si", "Hf", "Hf", "Hf", "Hf", "Si", "Si", "Si", "Si", "Si", "Si", "Si", "Si", "Hf", "Hf", "Hf", "Hf", "Si", "Si", "Si", "Si", "Si", "Si", "Si", "Si", "Hf", "Hf", "Si", "Si", "Si", "Si", "Hf", "Hf", "Si", "Si", "Si", "Si", "Al", "Al", "Al", "Al", "Al", "Al", "Al", "Al", "Al", "Al", "Al", "Al", "Al", "Al", "Al", "Sc", "Sc", "Sc", "Sc", "Sc", "Al", "Al", "Al", "Al", "Al", "Al", "Al", "Al", "Al", "Al", "Al", "Al", "Al", "Al", "Al", "Sc", "Sc", "Sc", "Sc", "Sc", "Al", "Al", "Al", "Al", "Al", "Al", "Al", "Al", "Al", "Al", "Al", "Al", "Al", "Al", "Al", "Sc", "Sc", "Sc", "Sc", "Sc", "Al", "Al", "Al", "Al", "Al", "Al", "Al", "Al", "Al", "Al", "Al", "Al", "Al", "Al", "Al", "Sc", "Sc", "Sc", "Sc", "Sc"], "positions_angstrom": [[-9.651, -5.792, 5.807], [-4.498, -5.792, 5.807], [-7.074, -1.471, 5.807], [-1.922, -1.471, 5.807], [-9.644, -0.681, 5.5], [-4.491, -0.681, 5.5], [-7.067, -6.581, 5.5], [-12.22, -6.581, 5.5], [-9.581, -10.792, 5.818], [-4.428, -10.792, 5.818], [-7.005, -10.997, 5.82], [-12.158, -10.997, 5.82], [-8.407, -13.024, 6.955], [-13.56, -13.024, 6.955], [-8.412, -8.145, 6.636], [-3.259, -8.145, 6.636], [-8.357, -3.638, 6.901], [-3.204, -3.638, 6.901], [-5.831, -8.766, 6.955], [-10.984, -8.766, 6.955], [-5.835, -13.646, 6.636], [-10.988, -13.646, 6.636], [-5.781, -3.625, 6.9], [-10.934, -3.625, 6.9], [-7.046, -5.776, 8.207], [-12.198, -5.776, 8.207], [-9.622, -1.487, 8.206], [-4.469, -1.487, 8.206], [-7.019, -0.695, 8.241], [-1.866, -0.695, 8.241], [-9.595, -6.57, 8.241], [-4.442, -6.57, 8.241], [-7.079, -10.893, 8.236], [-12.232, -10.893, 8.236], [-9.656, -10.898, 8.235], [-4.503, -10.898, 8.235], [-5.772, -12.995, 9.508], [-10.925, -12.995, 9.508], [-8.348, -8.795, 9.508], [-3.195, -8.795, 9.508], [-5.772, -8.04, 9.508], [-10.925, -8.04, 9.508], [-8.348, -13.75, 9.508], [-13.501, -13.75, 9.508], [-5.772, -3.636, 9.508], [-10.925, -3.636, 9.508], [-8.348, -3.628, 9.508], [-3.195, -3.628, 9.508], [-9.657, -5.751, 10.812], [-4.51, -5.768, 10.837], [-7.069, -1.493, 10.81], [-1.922, -1.502, 10.824], [-9.657, -0.769, 10.777], [-4.523, -0.692, 10.73], [-7.098, -6.561, 10.76], [-12.244, -6.532, 10.72], [-9.636, -10.884, 10.82], [-4.487, -10.902, 10.813], [-7.05, -10.895, 10.793], [-12.208, -10.887, 10.818], [-8.29, -13.021, 12.07], [-13.478, -13.043, 12.061], [-5.749, -8.794, 12.173], [-10.904, -8.77, 12.164], [-8.336, -8.018, 12.26], [-3.174, -8.022, 12.159], [-5.723, -13.742, 12.21], [-10.862, -13.629, 12.231], [-8.35, -3.604, 12.099], [-3.198, -3.622, 12.096], [-5.778, -3.615, 12.065], [-10.92, -3.619, 12.189], [-7.099, -5.732, 13.214], [-12.242, -5.773, 13.144], [-7.001, -0.69, 13.47], [-1.91, -0.746, 13.459], [-7.058, -10.967, 13.319], [-12.272, -10.955, 13.316], [-9.58, -1.485, 13.312], [-4.464, -1.467, 13.135], [-9.716, -6.355, 13.462], [-4.532, -6.496, 13.496], [-9.602, -10.961, 13.334], [-4.546, -11.047, 13.314], [-13.517, -20.522, 15.65], [-18.716, -17.68, 15.192], [-13.55, -14.473, 15.465], [-23.917, -26.279, 15.468], [-18.864, -23.488, 14.74], [-13.374, -17.807, 15.17], [-18.839, -14.636, 15.445], [-18.642, -26.307, 15.474], [-13.585, -23.31, 15.099], [-18.652, -20.469, 15.623], [-21.234, -19.005, 15.445], [-16.373, -16.128, 15.592], [-11.067, -13.242, 15.416], [-21.402, -24.702, 15.469], [-16.25, -21.957, 15.369], [-16.036, -18.992, 15.468], [-11.013, -16.132, 15.72], [-16.141, -13.11, 15.03], [-16.146, -24.815, 15.539], [-21.289, -21.901, 15.65], [-16.985, -20.438, 17.868], [-11.904, -17.627, 17.843], [-17.016, -14.615, 17.758], [-17.047, -26.257, 17.842], [-22.194, -23.391, 17.862], [-17.034, -17.558, 17.814], [-11.918, -14.605, 17.84], [-22.147, -26.286, 17.768], [-17.032, -23.344, 17.836], [-11.87, -20.482, 17.913], [-14.418, -19.029, 17.823], [-19.528, -16.11, 17.873], [-14.499, -13.169, 17.785], [-14.413, -24.842, 17.823], [-19.556, -21.897, 17.873], [-19.61, -19.0, 17.828], [-14.423, -16.13, 17.732], [-9.327, -13.198, 17.8], [-19.59, -24.757, 17.744], [-14.473, -21.98, 17.796], [-15.309, -17.559, 20.183], [-10.156, -14.654, 20.183], [-20.462, -26.275, 20.183], [-15.309, -23.37, 20.183], [-20.462, -20.465, 20.183], [-15.309, -20.465, 20.183], [-20.462, -17.559, 20.183], [-15.309, -14.654, 20.183], [-15.309, -26.275, 20.183], [-20.462, -23.37, 20.183], [-17.885, -19.012, 20.183], [-12.732, -16.107, 20.183], [-17.885, -13.201, 20.183], [-17.885, -24.823, 20.183], [-12.732, -21.917, 20.183], [-12.732, -19.012, 20.183], [-17.885, -16.107, 20.183], [-12.732, -13.201, 20.183], [-23.038, -24.823, 20.183], [-17.885, -21.917, 20.183], [-13.591, -20.465, 22.538], [-18.744, -17.559, 22.538], [-13.591, -14.654, 22.538], [-23.897, -26.275, 22.538], [-18.744, -23.37, 22.538], [-13.591, -17.559, 22.538], [-18.744, -14.654, 22.538], [-18.744, -26.275, 22.538], [-13.591, -23.37, 22.538], [-18.744, -20.465, 22.538], [-21.321, -19.012, 22.538], [-16.168, -16.107, 22.538], [-11.015, -13.201, 22.538], [-21.321, -24.823, 22.538], [-16.168, -21.917, 22.538], [-16.168, -19.012, 22.538], [-11.015, -16.107, 22.538], [-16.168, -13.201, 22.538], [-16.168, -24.823, 22.538], [-21.321, -21.917, 22.538]]}, "run_times": ["search of a film's placings with PET-MAD (164 atoms): 154 s on 16 vCPUs (Intel Xeon).", "r²SCAN+rVV10 relaxation of a slab, 5 runs (80 to 164 atoms): 46 to 290 s each on 16 vCPUs (AMD EPYC)."]}